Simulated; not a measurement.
{"formula": "BaTi4O9", "space_group": "Pmmn", "property": "electronic permittivity and Born charges", "method": {"name": "HSE06 perturbation theory, with the ions held, on the structure from r²SCAN", "program": "dft", "known_error": "In our tests of HSE06 on 19 crystals without moments, the electronic permittivity was typically 2% from the measured one, and at worst 35% too low."}, "notes": ["The indices and the reflectance, at normal incidence, hold well below the gap and above the vibrations, and the polarisability is by Clausius and Mossotti's relation. A single permittivity is a mean over directions, and the single index and the reflectance follow from the mean electronic permittivity. The principal indices are listed lowest first, and the birefringence is their spread.", "Tensors have x along a and y in the plane of a and b, and a Born tensor is that of the atom at its site's listed position, with a row for each direction of the field. An element's sites are numbered in the structure's order.", "The structure's stability wasn't tested in HSE06.", "The remaining notes are on the crystal's structure and ground state.", "In a wide-gap oxide of Ti, V, Nb, Ta, Mo or W, the gap in r²SCAN is typically 0 to 15% below the measured edge of absorption, by our tests."], "values": {"electronic_permittivity": 4.75, "refractive_index": 2.18, "principal_refractive_indices": [2.149, 2.178, 2.213], "birefringence": 0.064, "reflectance_below_the_gap": 0.138, "electronic_polarisability_Å3_per_formula_unit": 23.1, "electronic_permittivity_tensor": [[4.74, 0, 0], [0, 4.62, 0], [0, 0, 4.9]], "born_charges_e": [{"site": "Ba", "mean": 2.89, "tensor": [[2.85, 0, 0], [0, 3.18, 0], [0, 0, 2.65]]}, {"site": "Ti1", "mean": 4.98, "tensor": [[5.09, 0, 0], [0, 4.61, 0.4], [0, -0.28, 5.23]]}, {"site": "Ti2", "mean": 6.21, "tensor": [[6.21, 0, 0], [0, 5.8, -0.9], [0, 0.09, 6.62]]}, {"site": "O1", "mean": -3.13, "tensor": [[-1.2, 0, 0], [0, -6.19, 0], [0, 0, -2.01]]}, {"site": "O2", "mean": -2.74, "tensor": [[-4.28, 0, 0], [0, -2.09, -0.03], [0, -0.12, -1.84]]}, {"site": "O3", "mean": -2.93, "tensor": [[-5.09, 0, 0], [0, -2.36, -0.27], [0, -0.29, -1.33]]}, {"site": "O4", "mean": -2.76, "tensor": [[-1.3, 0, 0], [0, -2.0, -1.33], [0, -1.47, -4.98]]}, {"site": "O5", "mean": -2.65, "tensor": [[-1.46, 0, 0], [0, -2.46, 0.45], [0, 0.68, -4.02]]}]}, "measured": ["Measured: refractive index 2.44 (orthorhombic, at 589 nm, greatest principal value)."], "structure": {"origin_choice": 2, "cell": {"a": 3.786, "b": 14.571, "c": 6.324}, "sites": [["Ba", "2a", 0.25, 0.25, 0.2117], ["Ti", "4e", 0.25, 0.538, 0.695], ["Ti", "4e", 0.25, 0.6284, 0.248], ["O", "2b", 0.25, 0.75, 0.1604], ["O", "4e", 0.25, 0.0104, 0.3485], ["O", "4e", 0.25, 0.0993, 0.7594], ["O", "4e", 0.25, 0.5957, 0.9378], ["O", "4e", 0.25, 0.6511, 0.543]], "relaxed_in": "r²SCAN", "starting_structure": "a calculated one from the Materials Project"}, "ground_state": {"method": "r²SCAN", "program": "dft", "energy_above_hull_meV_per_atom": 9, "magnetic_order": "none"}, "notes_on_the_results": {"notes": ["The field's k-mesh was a little too coarse. So the response is corrected by two thirds of the change that r²SCAN shows from that mesh to a converged one, since HSE06's electronic permittivity changed by about that share in our tests. Uncorrected, its mean is 4.70."]}, "run_times": {"this_property": ["HSE06 single point (28 atoms, 8 k-points): 71 s on 16 vCPUs (Intel Xeon).", "HSE06 DFPT permittivity and Born charges with their ground state (28 atoms, 8 k-points): 10 min on 16 vCPUs (AMD EPYC).", "r²SCAN DFPT permittivity and Born charges with their ground state, 2 runs (28 atoms): 69 s (8 k-points) and 12 min (24 k-points, 288-point k-mesh for the field's response in a reduced basis) on 16 vCPUs (Intel Xeon).", "Together these used 6.4 vCPU-hours."]}}